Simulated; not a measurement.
{"formula": "ZnSnTeO6", "space_group": "P-31c", "property": "relaxed structure and formation energy", "method": {"name": "r²SCAN", "program": "our DFT code", "known_error": "On oxides and halides in our tests, it missed measured formation enthalpies by 0.07 eV per atom and volumes by 1% on average. Its competing phases and elements may have used any of our builds. Put on one zero, their energies agreed within 0.13 meV per atom in nine of ten, but about one magnetic run in fifty ended in another state."}, "notes": ["A learned potential took the relaxation's first steps, and DFT finished it. No distortion of lower symmetry was looked for, except any that an order of spins or orbitals brings, so the crystal may be unstable against one.", "The values with spin–orbit coupling rest on a further run, with no atom moved. All the others leave it out. In our tests on six compounds, our DFT code and VASP differed by 0.01 eV per atom on average in the coupling's effect on the formation energy.", "The hull is built from a list of measured and predicted phases of these elements, in the same method. Most of those were relaxed by a learned potential and then loosely by DFT, which in a few left the potential's cell as it was.", "The gap of an oxide of Zn, Cd, In or tetravalent Sn in r²SCAN is often half the real one."], "structure": {"cell": {"a": 5.208, "c": 8.935}, "sites": [["Zn", "2b", 0, 0, 0], ["Sn", "2c", "1/3", "2/3", 0.25], ["Te", "2d", "2/3", "1/3", 0.25], ["O", "12i", 0.019, 0.3602, 0.631]], "relaxed_in": "r²SCAN", "before_relaxation": {"source": "a guess, made by putting other elements into a known structure and scaling its cell", "space_group": "P-31c", "cell": {"a": 5.155, "c": 9.522}, "sites": [["Zn", "2b", 0, 0, 0], ["Sn", "2c", "1/3", "2/3", 0.25], ["Te", "2d", "2/3", "1/3", 0.25], ["O", "12i", 0.0182, 0.3796, 0.6396]]}}, "values": {"formation_energy_eV_per_atom": -1.404, "energy_above_hull_meV_per_atom": 72, "cohesive_energy_eV_per_atom": 4.08, "band_gap_eV": 2.15, "gap_is_direct": false, "least_direct_gap_eV": 2.31, "density_g_per_cm3": 6.45, "volume_Å3_per_atom": 11.66, "magnetic_order": "none", "formation_energy_with_spin_orbit_eV_per_atom": -1.393, "band_gap_with_spin_orbit_eV": 2.15, "least_direct_gap_with_spin_orbit_eV": 2.31, "dimensions_of_bonding": 3, "is_polar": false, "nearest_neighbours_Å": {"Te–O": 1.94, "Sn–O": 2.06, "Zn–O": 2.17}, "neighbours": {"Zn": "6 O at 2.17 Å [ZnO₆ octahedron, angles 86 to 94°]", "Sn": "6 O at 2.06 Å [SnO₆ octahedron, angles 79 to 96°]", "Te": "6 O at 1.94 Å [TeO₆ octahedron, angles 86 to 93°]", "O": "1 Te at 1.94 Å, 1 Sn at 2.06 Å and 1 Zn at 2.17 Å"}, "shortest_distances_of_other_pairs_Å": {"Zn–Sn": 3.75}, "lowest_mixture_of_other_formulas": [{"formula": "ZnTeO4", "space_group": "Pbcn", "share_of_atoms": 0.667, "formation_energy_eV_per_atom": -1.255, "structure_is_by_analogy": true}, {"formula": "SnO2", "space_group": "P4_2/mnm", "share_of_atoms": 0.333, "formation_energy_eV_per_atom": -1.869, "structure_is_from": "the Materials Project"}], "energy_above_that_mixture_meV_per_atom": 56}, "notes_on_the_results": {"notes": ["Through its 6 O, Zn shares corners with 6 Sn and 6 Te. Through its 6 O, Sn shares edges with 3 Te, and corners with 6 Zn. Through its 6 O, Te shares edges with 3 Sn, and corners with 6 Zn.", "The formation energy is relative to hcp Zn, grey Sn, trigonal Te and O₂ molecules.", "The crystal lies 72 meV per atom above another structure of this formula, one built by analogy with a form of MnSnTeO₆, in space group P321. That structure has a formation energy of −1.476 eV per atom and 11.6 Å³ per atom, and is listed with 27 atoms in its primitive cell. On its own mesh of k-points, that structure's gap is 2.3 eV in r²SCAN.", "No moments survive from a start with parallel spins.", "The band gap is indirect, from a point near k = (0.63, −0.26, 0.35) to Γ. The least direct gap lies at Γ. Here k is in the reciprocal axes of the conventional cell."]}, "run_times": {"relaxation_and_ground_state": ["The learned potential PET-MAD, first guess at the structure, which DFT may not use (18 atoms): 14 s on 4 vCPUs (AMD EPYC).", "Our DFT code, r²SCAN single point, 3 runs (18 atoms): from 8 s (48 k-points) to 13 s (245 k-points) on 4 vCPUs (AMD EPYC), summing to 33 s.", "Our DFT code, r²SCAN relaxation (18 atoms, 48 k-points, 6 steps): 13 s on 4 vCPUs (AMD EPYC).", "Our DFT code, r²SCAN single point with band energies, 2 runs (18 atoms, 48 k-points): 10 s (bands at 15 k-points) and 14 s (bands at 52 k-points) on 4 vCPUs (AMD EPYC).", "Our DFT code, r²SCAN+SOC single point with band energies (18 atoms, 48 k-points, bands at 8 k-points): 9 s on 16 vCPUs (AMD EPYC).", "Together these used 8.0 vCPU-minutes."]}}